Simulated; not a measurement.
{"formula": "TiPtCu2Zn", "space_group": "P2_1/m", "property": "relaxed structure and formation energy", "method": {"name": "r²SCAN", "program": "dft", "known_error": "On alloys and other crystals with few anions or none in our tests, it missed measured formation enthalpies by 0.05 eV per atom and volumes by 1.5% on average. Its competing phases and elements may have used any of our builds. Put on one zero, their energies agreed within 0.13 meV per atom in nine of ten, but about one magnetic run in fifty ended in another state."}, "notes": ["A learned potential took the relaxation's first steps, and DFT finished it. No distortion of lower symmetry was looked for, except any that an order of spins or orbitals brings, so the crystal may be unstable against one.", "The values with spin–orbit coupling rest on a further run, with no atom moved. All the others leave it out.", "The hull is built from a list of measured and predicted phases of these elements, in the same method. Most of those were relaxed by a learned potential and then loosely by DFT, which in a few left the potential's cell as it was.", "In our tests the cohesive energies of 22 transition metals missed by 0.4 eV per atom on average, and a compound carries its elements' errors in proportion.", "The states at the Fermi level are averaged over about 0.1 eV.", "A label such as Cu1 counts that element's sites, in the structure's order.", "The formation energy is relative to ω-Ti (lower in r²SCAN than its usual form), fcc Pt, fcc Cu and hcp Zn.", "Our list of phases has no other structure of this formula, so none was compared."], "values": {"formation_energy_eV_per_atom": -0.388, "energy_above_hull_meV_per_atom": 84, "cohesive_energy_eV_per_atom": 4.31, "band_gap_eV": 0.0, "states_at_fermi_level_per_eV_per_atom": 0.39, "unenhanced_sommerfeld_coefficient_mJ_per_K2_per_mol_of_atoms": 0.92, "density_g_per_cm3": 10.66, "volume_Å3_per_atom": 13.56, "magnetic_order": "none", "formation_energy_with_spin_orbit_eV_per_atom": -0.383, "band_gap_with_spin_orbit_eV": 0.0, "states_at_fermi_level_with_spin_orbit_per_eV_per_atom": 0.39, "dimensions_of_bonding": 3, "is_polar": false, "nearest_neighbours_Å": {"Cu–Cu": 2.56, "Ti–Cu": 2.59, "Pt–Zn": 2.61}, "neighbours": {"Ti": "5 Cu at 2.59 to 2.72 Å, 3 Pt (2 at 2.61 and 1 at 2.68 Å) and 4 Zn (1 at 2.64, 2 at 2.78 and 1 at 2.79 Å) [anticuboctahedron]", "Pt": "4 Zn (1 at 2.61, 2 at 2.70 and 1 at 2.72 Å), 3 Ti (2 at 2.61 and 1 at 2.68 Å) and 5 Cu at 2.62 to 2.75 Å [anticuboctahedron]", "Cu1": "6 Cu at 2.56 to 2.76 Å, 3 Ti (1 at 2.59 and 2 at 2.72 Å), 1 Zn at 2.62 Å and 2 Pt at 2.64 and 2.73 Å [anticuboctahedron]", "Cu2": "6 Cu at 2.56 to 2.76 Å, 3 Pt (1 at 2.62 and 2 at 2.75 Å), 2 Ti at 2.66 and 2.68 Å and 1 Zn at 2.69 Å [anticuboctahedron]", "Zn": "4 Pt (1 at 2.61, 2 at 2.70 and 1 at 2.72 Å), 2 Cu at 2.62 and 2.69 Å, 2 Zn at 2.63 Å and 4 Ti (1 at 2.64, 2 at 2.78 and 1 at 2.79 Å) [anticuboctahedron]"}, "shortest_distances_of_other_pairs_Å": {"Ti–Ti": 3.74, "Pt–Pt": 3.75}, "lowest_mixture_of_other_formulas": [{"formula": "TiPtZn", "space_group": "Cmcm", "share_of_atoms": 0.6, "formation_energy_eV_per_atom": -0.786, "structure_is_by_analogy": true}, {"formula": "Cu", "share_of_atoms": 0.4}], "energy_above_that_mixture_meV_per_atom": 84}, "structure": {"cell": {"a": 4.663, "b": 4.407, "c": 6.989, "beta": 109.28}, "sites": [["Ti", "2e", 0.2376, 0.25, 0.2087], ["Pt", "2e", 0.0689, 0.25, 0.8025], ["Cu", "2e", 0.4583, 0.25, 0.6005], ["Cu", "2e", 0.8381, 0.25, 0.4059], ["Zn", "2e", 0.6524, 0.25, 0.9983]], "relaxed_in": "r²SCAN", "before_relaxation": {"source": "a calculated one from the Alexandria database", "space_group": "P2_1/m", "cell": {"a": 4.706, "b": 4.46, "c": 7.069, "beta": 109.41}, "sites": [["Ti", "2e", 0.2376, 0.25, 0.2063], ["Pt", "2e", 0.0662, 0.25, 0.802], ["Cu", "2e", 0.4576, 0.25, 0.5997], ["Cu", "2e", 0.8395, 0.25, 0.4042], ["Zn", "2e", 0.6527, 0.25, 0.9978]]}}, "notes_on_the_results": {"notes": ["No lower state came from starting with parallel or opposed spins."]}, "run_times": {"relaxation_and_ground_state": ["The learned potential PET-MAD, first guess at the structure, which DFT may not use (10 atoms): 10 s on 4 vCPUs (Intel Xeon).", "r²SCAN single point, 4 runs (10 atoms): from 17 s to 22 s (both of those: 240 k-points, light settings) on 4 vCPUs (Intel Xeon), summing to 75 s.", "r²SCAN single point, 9 runs: from 6 s (10 atoms, 240 k-points, spin-polarised, light settings) to 17 s (20 atoms, 120 k-points, spin-polarised, light settings) on 16 vCPUs (AMD EPYC), summing to 1.8 min.", "r²SCAN relaxation (10 atoms, 270 k-points, 5 steps): 9 s on 16 vCPUs (AMD EPYC).", "r²SCAN single point with band energies (10 atoms, 324 k-points, bands at 454 k-points): 14 s on 16 vCPUs (AMD EPYC).", "r²SCAN single point with density of states (10 atoms, 150 k-points, 1,200-point k-mesh for the density of states): 12 s on 16 vCPUs (AMD EPYC).", "r²SCAN+SOC single point with density of states (10 atoms, 150 k-points, 1,200-point k-mesh for the density of states): 43 s on 16 vCPUs (AMD EPYC).", "Together these used 55 vCPU-minutes."]}}